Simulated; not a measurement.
{"formula": "La2ZnIrO6", "space_group": "P2_1/c", "property": "effective masses", "method": {"name": "r²SCAN without spin–orbit coupling or phonons, as the bare bands' conductivity masses, averaged over each edge's carriers at 300 K", "program": "The DFT code and BoltzTraP2 26.3.1"}, "notes": ["A carrier's mass is the harmonic mean over directions.", "The distance to the next band is the least at one k-point, among the states within 0.1 eV of the edge.", "A density-of-states mass is that of one band with both spins which would hold as many carriers.", "Spin–orbit coupling on its heavy atoms can change the masses markedly.", "The moments are held in their order, which a real crystal may have lost at 300 K. Another order, even of nearly the same energy, can halve or double a heavy mass.", "Coordinates of k are in the reciprocal axes of the conventional cell.", "The remaining notes are on the crystal's structure and ground state.", "The ground state's two gaps alone don't show whether spin–orbit coupling has inverted the bands.", "The magnetic orders were compared without spin–orbit coupling, which is strong on Ir, and can change which is lowest.", "r²SCAN can choose the wrong magnetic order, or give one to a crystal that really has none."], "caution": "Some of these results are doubtful; see the notes after them.", "values": {"electron_mass_mₑ": 3.2, "electron_masses_by_direction_mₑ": {"at 13° from c": 1.6, "at 13° from the normal to the bc plane": 4.4, "along b": 9.5}, "electron_density_of_states_mass_mₑ": 3.2, "effective_density_of_conduction_states_at_300_K_per_cm3": 1.4e+20, "conduction_bottom_at": "zone-boundary point k = (0.5, 0, 0)", "distance_to_the_next_conduction_band_of_its_spin_eV": 0.0, "distance_to_the_conduction_bottom_of_the_other_spin_eV": 2.11, "hole_mass_mₑ": 4.6, "hole_masses_by_direction_mₑ": {"along b": 2.7, "at 7° from a": 4.9, "at 7° from the normal to the ab plane": 12}, "hole_density_of_states_mass_mₑ": 4.1, "effective_density_of_valence_states_at_300_K_per_cm3": 2.1e+20, "valence_top_at": "near k = (0.5, 0.42, 0)", "distance_to_the_next_valence_band_of_its_spin_eV": 0.0, "distance_to_the_valence_top_of_the_other_spin_eV": 0.09}, "structure": {"cell": {"a": 5.592, "b": 5.72, "c": 9.633, "beta": 125.12}, "sites": [["La", "4e", 0.2349, 0.0521, 0.7487], ["Zn", "2a", 0, 0, 0], ["Ir", "2d", 0.5, 0, 0.5], ["O", "4e", 0.1552, 0.2053, 0.4515], ["O", "4e", 0.2586, 0.7132, 0.4544], ["O", "4e", 0.3429, 0.0192, 0.2543]], "relaxed_in": "r²SCAN", "starting_structure": "a calculated one from the Materials Project"}, "ground_state": {"method": "r²SCAN", "program": "dft", "energy_above_hull_meV_per_atom": 12, "magnetic_order": "ferromagnetic", "kind_of_order_is_decided_in_this_method": false}, "notes_on_the_results": {"notes": ["The gap of these bands, 0.17 eV, is well under HSE06's, 1.42, but HSE06 can overstate the gaps of such compounds, so either may be the nearer.", "The real crystal may be a metal, without these band edges.", "The remaining notes are on the crystal's structure and ground state.", "The magnetic order is undecided, since the lowest states are too close to rank with confidence.", "The gap depends on the order: in r²SCAN and on the same k-points, another state, with opposed spins and no net moment, has a gap that is 0.16 eV wider.", "Without a U, the gap in r²SCAN of a compound with moments on an open d shell can be several times too narrow."], "on_the_method": {"known_error": "We have no test on magnets or on bands as narrow as its electrons' and holes', whose masses depend strongly on the functional, and whose real carriers often hop as small polarons."}}, "run_times": {"this_property": ["r²SCAN single point with band energies, 7 runs (20 atoms, 160 k-points, spin-polarised): from 42 s (bands at 67 k-points) to 1.9 min (bands at 320 k-points) on 16 vCPUs (AMD EPYC), summing to 7.4 min.", "BoltzTraP2, band interpolation and Boltzmann transport (20 atoms, 10 bands, 612 irreducible k-points): 33 s on 4 vCPUs (AMD EPYC).", "Together these used 2.0 vCPU-hours."]}}